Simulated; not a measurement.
{"property": "capture of carriers at a defect's level", "host": "zinc-blende GaP", "formula": "GaP", "space_group": "F-43m", "defect": "Ru on a site of Ga", "symbol": "Ru_Ga", "level": "(+1/0)", "series": ["Capture at the levels of Ru_Ga in zinc-blende GaP", "Capture at the (+1/0) level of Ru_Ga in zinc-blende GaP, alone and with a neighbouring defect", "Capture at the (+1/0) level of defects on a site of Ga in zinc-blende GaP", "Capture at the (+1/0) level of Ru on a cation's site, in several hosts"], "method": "Every value is calculated by DFT, and not measured, in our plane-wave PAW DFT code. Each is under its method's name: the screened hybrid HSE06; DD-r²SCAN, which is r²SCAN with a share of 1/ε∞ = 0.107 of unscreened exact exchange; the middle-range hybrid HISS; or plain r²SCAN, whose gap is too narrow. The cell has 216 sites, on r²SCAN's lattice, with one mean-value k-point and smooth cutoffs centred on 360 eV (HSE06 and HISS) and 450 eV (DD-r²SCAN and r²SCAN). Each charge's start came from a search of many sites, shapes and spins in r²SCAN and HSE06. HSE06 relaxed those starts. To find two states that a downhill path joins, one charge's structure is then given the other charge and relaxed. Each method relaxed both states at those spins, and followed each along the line through the minima, with closed shells kept unpolarised. Lower electronic states were searched for at both minima's structures, and not at the other points. The points take a looser SCF tolerance than the default, which moved a test's energy by under 0.2 meV. Where the carrier leaves its orbital on the defect, the difference of the two curves is extended as a straight line. Levels have Kumagai and Oba's correction (Phys. Rev. B 89, 195205), and count from that method's own band edges. The ions beyond the cell are added, as a second vibration that a point charge displaces, to the relaxation energies, Huang–Rhys factors, light, barriers and cross-sections. Cross-sections follow Alkauskas, Yan and Van de Walle (Phys. Rev. B 90, 075202), on each method's anharmonic curves. All take HSE06's electron–phonon coupling with the bands within 26 meV of the edge, uncorrected for the cell's charge, and a point charge's Sommerfeld factor at HSE06's harmonic mean mass. That analysis is by our own code. There is no spin–orbit coupling, dispersion term, vibrational entropy or narrowing of the gap by vibrations.", "lab_check": {"result": "This kind missed most of the marks that were set before it was compared with measurements. Only its levels passed. The figures are HSE06's, mostly for Si, Ge and GaN, and no gate oxide or silicon nitride was checked.", "levels": "Passed in HSE06 and DD-r²SCAN, and missed in the other two. 55 of 57 were found, and missed by 0.13 eV on average (10% of the gap), and by up to 0.67. DD-r²SCAN's missed by 0.13, HISS's by 0.18 and r²SCAN's by 0.28. Differences within a host missed by 0.14 eV, which is 90% of their mean size, though those over 0.2 eV had the right sign in 93% of pairs. The only three in oxides (Ga₂O₃ and ZnO) were all about 0.4 eV too shallow (34 to 71% of their depth). HSE06's gaps of GaN and AlN are 8% too narrow, and the other hybrids' 5 to 16% too wide. Oxides' gaps may be further off.", "relaxation_energies": "Missed. 20 were too large by 0.17 eV on average (53% of the measured mean), as an offset and not a factor, and the other hybrids' were larger still. In GaN about 0.07 eV of that comes from how the measured ones are defined. Changes within a host were good to 28%, and those over 0.1 eV had the right sign in 96% of pairs. Ten phonon energies were 37% too low, largely as they leave out the ions beyond the cell.", "light": "Missed. All 16 energies were too low, by 0.45 eV on average (17%; DD-r²SCAN's missed by 12% and HISS's by 11%) and by up to 1.3 in ZnO, though changes over 0.2 eV within a host all had the right sign. Ten widths in GaN were within 11% on average, but their order was unreliable.", "cross_sections": "Missed badly. 30 of 44 got a value. The 16 that release under three times their relaxation energy were off by a median factor of 10, and by up to 10⁵. The other 14 were off by a median factor of about 6,000, and by up to 10¹⁰ or more, nearly all too low, as were all 7 at attractive centres.", "barriers": "Missed. The cross-sections' own had a value for only 11, which missed by 0.02 eV on average, or as much as their size. Of the 16 classical barriers on the curves, 8 were under 0.1 eV, and the rest were 0.12 to 2.3 eV. So a high barrier or a small cross-section here doesn't show that the real capture is slow."}, "known_error": "A random sample, of 69 levels of 25 defects, was repeated in HSE06 in a cell about twice as large, at one k-point. In gaps over 2 eV the levels moved by 0.3% of the gap on average, the relaxation energies by 1.5% of their mean and the barriers by 5% of theirs. In narrower gaps those were 1.3%, 7% and 27%, the last mostly in a few cases. Cross-sections typically moved under twofold, but at worst by over 10⁵ (in Ge). By the later, fuller set of those repeats, about one in nine distances between the minima, and one in seven Huang–Rhys factors, moved by 10% or more. Searching 26 crossings in all coordinates changed their barriers by about 20% of their mean, and lowered 5 by over 0.1 eV. In a small cell, VASP's HSE06 repeated 172 sums of the two relaxation energies to 0.3% of their mean in the wider gaps, and to 0.5% in the narrower. In one more it ended in another electronic state, and was 55% higher. A barrier that rests on an extended curve is rough. Searching 47 defects again, with three times the random moves, found a state that was over 0.1 eV lower at 5 of their 154 stable charges (3%), all in oxides.", "definitions": "Q is the mass-weighted distance along the straight line from the higher charge's minimum (x = 0) to the lower's (x = 1). A charge's relaxation energy is its energy at the other's structure above its own minimum. Its phonon energy is from the cell's curvature along Q about that minimum, and its Huang–Rhys factor counts the phonons in its relaxation. A barrier on the curves is the least classical energy at which the two states meet, with the carrier at its band's edge. Tunnelling or a crossing off the line can make a real activation energy far lower, and a repulsive centre's field adds to it. Marcus's is (released − λ)²/4λ, for the mean relaxation energy λ, where the two are within twofold. A capture is inverted if it releases more than the final charge's relaxation energy. Light's energies are vertical ones, between the level and that band's edge. They're given where they lie in the gap and both charges keep the carrier on the defect, and don't show that it glows. A width is at half height, for a Gaussian. It takes one vibration along the line for all those in the cell, and so is narrower than they would give wherever soft and stiff ones both take part. A cross-section is for direct capture by many phonons alone, into one final structure, and is the coefficient over √(3kT/m), with the density-of-states mass. It leaves out capture through excited or hydrogen-like states, other vibrations, Auger capture and light, so a real one can be far larger. The carrier is taken to be in its band, though many oxides trap holes by themselves. A host's atom between the sites, with an empty site beside it, has sometimes just swung aside by about 1 Å, with its bonds whole. A small v is a vacancy.", "notes_with_values_in_HSE06_unless_they_name_another_method": ["Some of these results are doubtful; see the notes after them."], "band_gap_eV": {"HSE06": 2.26, "DD-r²SCAN": 2.35, "HISS": 2.54, "r²SCAN": 1.85}, "level_above_valence_band_eV": {"HSE06": 0.83, "DD-r²SCAN": 0.86, "HISS": 0.88, "r²SCAN": 0.67}, "distance_between_the_minima_u½Å": {"HSE06": 2.11, "DD-r²SCAN": 2.0, "HISS": 2.06, "r²SCAN": 1.94}, "longest_move_of_an_atom_Å": {"HSE06": 0.14, "DD-r²SCAN": 0.14, "HISS": 0.15, "r²SCAN": 0.13}, "part_of_each_relaxation_energy_from_ions_beyond_the_cell_eV": 0.02, "states": [{"charge": 1, "net_spin_μB": 0, "structure_in_HSE06": "One Ru lies on a 4-fold site of Ga, with 4 P at 2.26 Å.", "relaxation_energy_eV": {"HSE06": 0.2, "DD-r²SCAN": 0.19, "HISS": 0.23, "r²SCAN": 0.17}, "phonon_energy_meV": {"HSE06": 18, "DD-r²SCAN": 19, "HISS": 20, "r²SCAN": 18}, "Huang_Rhys_factor": {"HSE06": 10.0, "DD-r²SCAN": 9.5, "HISS": 11.0, "r²SCAN": 8.6}}, {"charge": 0, "net_spin_μB": 1, "structure_in_HSE06": "One Ru lies on a 4-fold site of Ga, with 4 P at 2.27 to 2.32 Å.", "relaxation_energy_eV": {"HSE06": 0.21, "DD-r²SCAN": 0.2, "HISS": 0.24, "r²SCAN": 0.18}, "phonon_energy_meV": {"HSE06": 19, "DD-r²SCAN": 20, "HISS": 21, "r²SCAN": 19}, "Huang_Rhys_factor": {"HSE06": 10.0, "DD-r²SCAN": 9.6, "HISS": 11.0, "r²SCAN": 8.8}}], "electron_capture": {"reaction": "Ru_Ga(+1) + e⁻ → Ru_Ga(0)", "centre": "attractive", "energy_released_eV": {"HSE06": 1.43, "DD-r²SCAN": 1.49, "HISS": 1.66, "r²SCAN": 1.18}, "barrier_rests_on_an_extended_curve_in": "HSE06, DD-r²SCAN, HISS and r²SCAN", "barrier_on_the_curves_eV": {"HSE06": 1.68, "DD-r²SCAN": 1.96, "HISS": 2.01, "r²SCAN": 1.34}, "Marcus's_barrier_eV": {"HSE06": 1.79, "DD-r²SCAN": 2.1, "HISS": 2.18, "r²SCAN": 1.41}, "emitted_light_eV": {"HSE06": 1.22, "DD-r²SCAN": 1.29, "HISS": 1.42, "r²SCAN": 1.0}, "its_width_at_0_K_eV": {"HSE06": 0.16, "DD-r²SCAN": 0.16, "HISS": 0.18, "r²SCAN": 0.15}, "absorbed_light_that_frees_the_carrier_eV": {"HSE06": 1.63, "DD-r²SCAN": 1.68, "HISS": 1.88, "r²SCAN": 1.35}, "doubts_on_the_cross_section": "In HSE06 the capture releases over three times its relaxation energy, where one vibration gives far too little, and other routes usually take over. An attractive centre often captures much faster through its hydrogen-like states.", "direct_multiphonon_cross_section_at_300_K_cm²": {"HSE06": "under 1e-24", "DD-r²SCAN": "under 1e-24", "HISS": "under 1e-24", "r²SCAN": "under 1e-24"}, "in_HSE06": {"coupling_eV_per_u½Å": 0.011, "coupling_taken_at": "Ru_Ga(0)", "Sommerfeld_factor_at_300_K": 7.9}}, "hole_capture": {"reaction": "Ru_Ga(0) + h⁺ → Ru_Ga(+1)", "centre": "neutral", "energy_released_eV": {"HSE06": 0.83, "DD-r²SCAN": 0.86, "HISS": 0.88, "r²SCAN": 0.67}, "barrier_on_the_curves_eV": {"HSE06": 0.66, "DD-r²SCAN": 0.81, "HISS": 0.62, "r²SCAN": 0.46}, "Marcus's_barrier_eV": {"HSE06": 0.46, "DD-r²SCAN": 0.56, "HISS": 0.45, "r²SCAN": 0.34}, "emitted_light_eV": {"HSE06": 0.63, "DD-r²SCAN": 0.67, "HISS": 0.66, "r²SCAN": 0.49}, "its_width_at_0_K_eV": {"HSE06": 0.15, "DD-r²SCAN": 0.15, "HISS": 0.17, "r²SCAN": 0.14}, "absorbed_light_that_frees_the_carrier_eV": {"HSE06": 1.04, "DD-r²SCAN": 1.07, "HISS": 1.12, "r²SCAN": 0.85}, "doubts_on_the_cross_section": "In HSE06 the capture releases over three times its relaxation energy, where one vibration gives far too little, and other routes usually take over.", "direct_multiphonon_cross_section_at_300_K_cm²": {"HSE06": 5.8e-21, "DD-r²SCAN": 5e-22, "HISS": 7.4e-21, "r²SCAN": 4e-19}, "its_range_among_the_hybrids_in_decades": 1.2, "in_HSE06": {"coupling_eV_per_u½Å": 0.016, "coupling_taken_at": "Ru_Ga(+1)", "Sommerfeld_factor_at_300_K": 1.0, "coefficient_at_300_K_cm³_per_s": 8.3e-14, "cross_section_cm²": {"150 K": 9.3e-23, "450 K": 1.2e-19}, "its_activation_energy_near_300_K_eV": 0.19}}, "agreement_between_methods": {"the_level_lies": {"in the gap's lower half": "HSE06, DD-r²SCAN, HISS and r²SCAN"}, "the_lower_barrier_on_the_curves_is": {"the hole's": "HSE06, DD-r²SCAN, HISS and r²SCAN"}, "the_electron's_capture_is": {"inverted": "HSE06, DD-r²SCAN, HISS and r²SCAN"}, "the_hole's_capture_is": {"inverted": "HSE06, DD-r²SCAN, HISS and r²SCAN"}, "range_of_λ_among_the_hybrids_as_percent_of_its_mean": 16}, "atoms_in_HSE06": {"orbital_that_takes_the_carrier": "By Löwdin's projections at x = 0.5 and one k-point, which can make like atoms differ, it has 37% on Ru1 (mostly d) and 22% on P1 (mostly p), and 4% on the half of the atoms that is furthest from the defect.", "bonds_and_near_distances_that_change_most_Å_from_+1_to_0": ["P1–Ru1 2.264 → 2.318", "Ga3–P1 2.408 → 2.358", "P1–Ga4 2.408 → 2.359", "Ga5–P1 2.408 → 2.360", "Ga2–P3 2.407 → 2.363", "Ga1–P2 2.407 → 2.365"], "columns": "atom | place at x = 0, in Å from the defect's middle | move to x = 1, in Å | moments at x = 0 and 1, in μB | Bader charges likewise", "nearest_atoms": ["Ru1 | 0.00 0.00 0.00 | -0.05 0.05 -0.05 | 0.00 0.51 | 0.15 0.16", "P1 | -1.31 1.31 -1.31 | -0.08 0.08 -0.08 | 0.00 0.12 | -0.69 -0.85", "P2 | 1.30 1.32 1.30 | 0.01 -0.07 0.01 | 0.00 0.03 | -0.69 -0.70", "P3 | 1.30 -1.30 -1.32 | 0.01 -0.01 0.07 | 0.00 0.03 | -0.69 -0.70", "P4 | -1.32 -1.30 1.30 | 0.07 -0.01 0.01 | 0.00 0.03 | -0.69 -0.70", "Ga1 | 2.72 -0.02 2.72 | 0.01 0.01 0.01 | 0.00 0.03 | 0.95 0.95", "Ga2 | 2.72 -2.72 0.02 | 0.01 -0.01 -0.01 | 0.00 0.03 | 0.95 0.95", "Ga3 | -2.73 2.73 0.02 | -0.02 0.02 -0.04 | 0.00 0.01 | 0.95 0.96", "Ga4 | -2.73 -0.02 -2.73 | -0.02 0.04 -0.02 | 0.00 0.01 | 0.95 0.96", "Ga5 | 0.02 2.73 -2.73 | -0.04 0.02 -0.02 | 0.00 0.01 | 0.95 0.96"]}, "curves_in_HSE06": {"columns": "x | Q in u½Å | the cell's energy in eV above its own minimum, of Ru_Ga(+1) | of Ru_Ga(0). Brackets mark a point that the curve leaves out, as one charge's electrons are changing their state there or before it, and a dash one that wasn't obtained.", "points": ["-3.82 | -8.05 | 2.589 | –", "-2.79 | -5.87 | 1.395 | –", "-1.82 | -3.84 | 0.599 | –", "-0.88 | -1.86 | 0.141 | (0.411)", "0.00 | 0.00 | 0.000 | 0.190", "0.25 | 0.53 | 0.011 | 0.107", "0.50 | 1.05 | 0.045 | 0.048", "1.00 | 2.11 | 0.179 | 0.000", "1.85 | 3.91 | 0.609 | 0.143", "2.74 | 5.79 | 1.325 | 0.603", "3.65 | 7.70 | 2.331 | 1.400", "4.61 | 9.72 | 3.693 | 2.596"]}, "repeats": {"HSE06_in_64_sites_at_one_k_point": {"level_above_valence_band_eV": 0.68, "distance_u½Å": 1.89, "relaxation_energies_eV": [0.2, 0.21], "barriers_eV": {"electron": "over 2.5", "hole": 0.35}, "sum_of_that_cell's_own_two_relaxation_energies_at_those_structures_eV": {"HSE06 in our DFT code": 0.336, "HSE06 in VASP 6.6.1, at 600 eV": 0.337, "the RPA on HSE06's orbitals, in our DFT code, for which one k-point is rough, above all in a narrow gap": 0.305}}, "HSE06_in_512_sites_at_one_k_point": {"level_above_valence_band_eV": 0.86, "distance_u½Å": 2.19, "relaxation_energies_eV": [0.2, 0.21], "barriers_eV": {"hole": 0.77}, "cross_sections_at_300_K_cm²": {"electron": "under 1e-24", "hole": 4.7e-22}}}, "host_crystal": {"primitive_cell_Å": ["2.7260 -2.7260 0.0000", "-2.7260 0.0000 -2.7260", "2.7260 2.7260 0.0000"], "supercell_matrix": [[-3, -6, -3], [-3, 0, 3], [-3, 0, -3]], "nearest_image_Å": 16.4, "means_over_directions_in_r²SCAN": {"optical_permittivity": 9.38, "static_permittivity": 11.4, "mean_longitudinal_optical_phonon_meV": 49}, "masses_of_one_band_and_valley_in_HSE06": {"electron": {"density_of_states": 0.38, "harmonic_mean": 0.3}, "hole": {"density_of_states": 0.66, "harmonic_mean": 0.23}}}, "notes_on_the_results": {"notes_with_values_in_HSE06_unless_they_name_another_method": ["In this host bonds that should be equal can come out slightly unequal. "]}, "run_times": ["HSE06 relaxation and search for lower electronic states in our DFT code, 3 runs (216 atoms): 27 to 40 s each on one H200.", "HSE06 in our DFT code: both charges' relaxations, the points of both curves, and the searches for lower electronic states, 3 runs (64 to 512 atoms): 72 to 2,293 s each on one H200.", "HSE06 relaxation of the perfect supercell, and band edges in the primitive cell, in our DFT code, 3 runs (64 to 512 atoms): 9 to 27 s each on one H200.", "HSE06 electron–phonon couplings with the band edges in our DFT code, 2 runs (216 to 512 atoms): 304 to 2,170 s each on one H200.", "DD-r²SCAN in our DFT code: both charges' relaxations, the points of both curves, and the searches for lower electronic states (216 atoms): 552 s on one H200.", "DD-r²SCAN relaxation of the perfect supercell, and band edges in the primitive cell, in our DFT code (216 atoms): 14 s on one H200.", "HISS in our DFT code: both charges' relaxations, the points of both curves, and the searches for lower electronic states (216 atoms): 479 s on one H200.", "HISS relaxation of the perfect supercell, and band edges in the primitive cell, in our DFT code (216 atoms): 25 s on one H200.", "r²SCAN in our DFT code: both charges' relaxations, the points of both curves, and the searches for lower electronic states (216 atoms): 1,351 s on 32 vCPUs (AMD EPYC).", "r²SCAN relaxation of the perfect supercell, and band edges in the primitive cell, in our DFT code (216 atoms): 47 s on 32 vCPUs (Intel Xeon).", "two points in the RPA on HSE06's orbitals in our DFT code, in the small cell, 2 runs (64 atoms): 172 to 245 s each on one H200."]}